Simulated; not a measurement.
{"formula": "Li3NpS3", "space_group": "R-3", "property": "relaxed structure and formation energy", "method": {"name": "r²SCAN", "program": "dft", "known_error": "On compounds of Pa to Cm in our tests, with or without rVV10, it missed over 50 measured formation enthalpies by 0.07 to 0.08 eV per atom and 147 volumes by 2.2% on average."}, "notes": ["A learned potential took the relaxation's first steps, and DFT finished it. No distortion of lower symmetry was looked for, except any that an order of spins or orbitals brings, so the crystal may be unstable against one.", "The values with spin–orbit coupling rest on a further run, with no atom moved and the spins started along c. All the others leave it out. With Pa to Cm we haven't tested the coupling's effect on the formation energy against measurement, and it can differ much between functionals and between programs.", "The hull is built from a list of measured and predicted phases of these elements, in the same method. Most of those were relaxed by a learned potential and then loosely by DFT, which in a few left the potential's cell as it was.", "In our tests the cohesive energies of Th to Cm missed by up to 1 eV per atom.", "The formation energy is relative to bcc Li, α-Np and orthorhombic S₈.", "Our list of phases has no other structure of this formula, so none was compared.", "A partly filled 5f shell has several states in r²SCAN, and a calculation can end in one that is up to 0.1 eV per atom above the lowest, with another gap and another ranking of the magnetic orders.", "The moments on neptunium are the spins alone, without the orbital moment, which opposes the spin and is usually as large or larger. The real moments on neptunium, and their order, may be quite different, or they may vanish.", "Neptunium has no stable isotope, so this crystal is radioactive.", "With spin–orbit coupling a gap in r²SCAN is usually too narrow, so it needn't be nearer the real one than the gap without.", "r²SCAN can choose the wrong magnetic order, or give one to a crystal that really has none."], "structure": {"cell": {"a": 7.074, "c": 19.735}, "sites": [["Li", "18f", 0.01, 0.3066, 0.1228], ["Np", "6c", 0, 0, 0.3335], ["S", "18f", 0.0039, 0.363, 0.9145]], "relaxed_in": "r²SCAN", "before_relaxation": {"source": "a calculated one from the Alexandria database", "space_group": "R-3", "cell": {"a": 7.027, "c": 19.439}, "sites": [["Li", "18f", 0.0092, 0.3045, 0.1214], ["Np", "6c", 0, 0, 0.3336], ["S", "18f", 0.0039, 0.3649, 0.9163]]}}, "values": {"formation_energy_eV_per_atom": -1.716, "energy_above_hull_meV_per_atom": 34, "cohesive_energy_eV_per_atom": 4.28, "band_gap_eV": 1.44, "gap_is_direct": false, "least_direct_gap_eV": 1.53, "density_g_per_cm3": 4.12, "volume_Å3_per_atom": 20.37, "magnetic_order": "antiferromagnetic", "kind_of_order_is_decided_in_this_method": true, "net_moment_μB_per_formula_unit": 0.0, "formation_energy_with_spin_orbit_eV_per_atom": -1.686, "band_gap_with_spin_orbit_eV": 1.23, "dimensions_of_bonding": 3, "is_polar": false, "nearest_neighbours_Å": {"Li–S": 2.45, "Np–S": 2.81}, "neighbours": {"Li": "4 S at 2.45 to 2.52 Å [LiS₄ tetrahedron, angles 102 to 126°]", "Np": "6 S (3 at 2.81 and 3 at 2.84 Å) [NpS₆ octahedron, angles 87 to 97°]", "S": "4 Li at 2.45 to 2.52 Å and 2 Np at 2.81 and 2.84 Å"}, "shortest_distances_of_other_pairs_Å": {"Li–Li": 2.87, "Li–Np": 3.43}, "lowest_mixture_of_other_formulas": [{"formula": "Li2S", "space_group": "Fm-3m", "share_of_atoms": 0.643, "formation_energy_eV_per_atom": -1.511, "structure_is_from": "the Materials Project"}, {"formula": "Np2S3", "space_group": "Pnma", "share_of_atoms": 0.357, "formation_energy_eV_per_atom": -2.181, "structure_is_from": "the Materials Project"}], "energy_above_that_mixture_meV_per_atom": 34}, "notes_on_the_results": {"notes": ["Through its 4 S, Li shares edges with 3 Li and 2 Np, and corners with 6 Li (Li–S–Li 96 to 122°) and 4 Np. Through its 6 S, Np shares edges with 6 Li and 3 Np, and corners with 12 Li.", "Its gap is called direct or indirect in the zone of the magnetic cell, which is twice as large as the crystal's primitive cell and folds its bands. r²SCAN puts the filled 5f levels of neptunium too high and the empty ones too low, so the real gap may be much wider than r²SCAN's."]}, "run_times": {"relaxation_and_ground_state": ["The learned potential PET-OMat, first guess at the structure, which DFT may not use (14 atoms): 7 s on 4 vCPUs (Intel Xeon).", "r²SCAN single point, 6 runs (spin-polarised): from 16 s to 71 s (both of those: 14 atoms, 25 k-points, light settings) on 4 vCPUs (Intel Xeon), summing to 4.3 min.", "r²SCAN single point, 6 runs (spin-polarised): from 16 s (28 atoms, 16 k-points, light settings) to 10 min (28 atoms, 72 k-points) on 16 vCPUs (Intel Xeon), summing to 13 min.", "r²SCAN relaxation, 2 runs (spin-polarised): 53 s (14 atoms, 50 k-points, 8 steps) and 10 min (28 atoms, 18 k-points, 6 steps) on 16 vCPUs (Intel Xeon).", "r²SCAN relaxation, with its SCF unconverged (28 atoms, 18 k-points, spin-polarised): 1.8 min on 16 vCPUs (Intel Xeon).", "r²SCAN single point with band energies, 4 runs (28 atoms, spin-polarised): from 3.1 min (12 k-points, bands at 13 k-points) to 19 min (72 k-points, bands at 81 k-points) on 16 vCPUs (Intel Xeon), summing to 50 min.", "r²SCAN+SOC single point with band energies, 2 runs (28 atoms, 12 k-points): 38 min (bands at 13 k-points) and 84 min (with a search for the band edges over many further k-points) on 16 vCPUs (Intel Xeon).", "Together these used 53 vCPU-hours."]}}